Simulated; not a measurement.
{"formula": "AgCdMnCl6", "space_group": "P-31c", "property": "magnetic ground state among collinear orders", "method": {"name": "r²SCAN+U (U = 1.7 eV on Mn)", "program": "dft", "known_error": "On oxides and halides with a U in our tests, it told rightly whether a magnet has a net moment or is an antiferromagnet in 158 of 184, missed measured ordered moments by 0.3 μB on average, and gave an order to 10 of 11 that really have none. Its competing phases and elements may have used any of our builds. Put on one zero, their energies agreed within 0.13 meV per atom in nine of ten, but about one magnetic run in fifty ended in another state."}, "notes": ["The moments are spins alone, and a site's is that within a sphere whose radius is about 0.4 of its atom's shortest bond.", "The polarisation is averaged over about 0.1 eV."], "caution": "Some of these results are doubtful; see the notes after them.", "structure": {"cell": {"a": 6.439, "c": 11.678}, "sites": [["Ag", "2b", 0, 0, 0], ["Cd", "2c", "1/3", "2/3", 0.25], ["Mn", "2d", "2/3", "1/3", 0.25], ["Cl", "12i", 0.0214, 0.3543, 0.6287]], "relaxed_in": "r²SCAN+U (U = 1.7 eV on Mn)", "starting_structure": "a calculated one from the Alexandria database"}, "values": {"magnetic_order": "ferromagnetic", "kind_of_order_is_decided_in_this_method": true, "net_moment_μB_per_formula_unit": 4.0, "magnetisation_T": 0.22, "site_moments_μB": {"Ag": -0.2, "Mn": 4.19, "Cl": -0.04}, "spin_polarisation_at_fermi_level_percent": 100, "whole_band_gap_of_the_insulating_spin_eV": 3.74, "list_of_orders": [{"order": "parallel spins", "energy_meV_per_magnetic_atom": 0}, {"order": "spins opposed in 2/3 of the Mn–Mn pairs at 6.44 Å and 2/3 at 6.92 Å", "energy_meV_per_magnetic_atom": 57}, {"order": "spins opposed in 2/3 of the Mn–Mn pairs at 6.44 Å and 1/3 at 6.92 Å", "energy_meV_per_magnetic_atom": 82}, {"order": "spins opposed in none of the Mn–Mn pairs at 6.44 Å and all at 6.92 Å", "energy_meV_per_magnetic_atom": 104}]}, "ground_state": {"method": "r²SCAN+U", "program": "dft", "energy_above_hull_meV_per_atom": 26}, "notes_on_the_results": {"notes": ["By their coarse meshes of k-points, the list's energies can be several meV off.", "This is the lowest state found from nine collinear starts. The list's distances and energies, per Mn, are from rougher runs with fewer k-points, on the structure relaxed from parallel spins. With the two compared states relaxed and with the full k-points, the best other state lies 18.2 meV per Mn higher.", "The best other state, which lay at +57 meV per Mn in the rougher runs, has relaxed into a structure that differs from the ground state's by a strain of up to 2.8% and shifts of up to 0.22 Å. A start with parallel spins that is relaxed from there reaches no clearly lower form.", "The Mn ions lie on a symmetry axis and, by a rough count from the net moment, may have their d level partly filled. Uniform strains that split it led to no clearly lower state, but no run started from a Jahn–Teller distortion that alternates from ion to ion. So r²SCAN+U could have missed a gap that needs such a distortion, or an order of the orbitals or charges.", "The electrons with a U may settle in several states, and this is the lowest that a search found in this cell.", "It is a half-metal, with its gap in the minority spin.", "The crystal comes out as a metal with its U, which suits insulators: a U favours moments, and an order of charges or orbitals that would open a gap can be missed."]}}